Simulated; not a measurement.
{"formula": "Zn2GeTe4", "space_group": "I-42m", "property": "spin–orbit splittings at the band edges", "method": {"name": "r²SCAN with spin–orbit coupling", "program": "dft", "known_error": "In our tests on 11 semiconductors with no atom heavier than tellurium, r²SCAN's split-off energies were typically 5% under the measured ones (in Carrier and Wei, arXiv:cond-mat/0403409), while its gaps are usually too narrow, and its spin splittings have had only one test against measurement (Sakano et al., arXiv:1205.3005)."}, "notes": ["The bands, and so the gap, were made self-consistent with spin–orbit coupling, with no atom moved.", "Coordinates of k are in the reciprocal axes of the conventional cell.", "The remaining notes are on the crystal's structure and ground state.", "Without spin–orbit coupling, a narrow gap in r²SCAN+rVV10 of a compound of Sb, Te, Hg or Tl can be too wide as well as too narrow.", "With spin–orbit coupling a gap in r²SCAN+rVV10 is usually too narrow, so it needn't be nearer the real one than the gap without."], "caution": "Some of these results are doubtful; see the notes after them.", "values": {"r²SCAN_gap_without_the_coupling_eV": 0.73, "r²SCAN_gap_with_the_coupling_eV": 0.5, "valence_top_at": "near k = (0.02, 0, 0)", "conduction_bottom_at": "near k = (0.01, 0, 0.99)", "valence_split_off_energy_eV": 0.85, "valence_spin_splitting_meV": 14, "valence_spin_splitting_coefficient_α_eV_Å": 0.3, "conduction_spin_splitting_meV": 5, "conduction_spin_splitting_coefficient_α_eV_Å": 0.22}, "structure": {"cell": {"a": 6.056, "c": 11.534}, "sites": [["Zn", "4d", 0, 0.5, 0.25], ["Ge", "2a", 0, 0, 0], ["Te", "8i", 0.2398, 0.2398, 0.3828]], "relaxed_in": "r²SCAN+rVV10", "starting_structure": "a calculated one, made by putting other elements into a structure from the Materials Project or the Crystallography Open Database and relaxing it with the learned potential PET-OMat"}, "ground_state": {"method": "r²SCAN+rVV10", "program": "dft", "energy_above_hull_meV_per_atom": 17, "magnetic_order": "none"}, "notes_on_the_results": {"notes": ["r²SCAN's gap with the coupling, 0.50 eV, is well under HSE06's with spin–orbit coupling, 0.86, which can make the spin splittings many times too large.", "Without the coupling, the valence edge at Γ has three levels within 54 meV. With it, the second pair of levels there lies 32 meV lower than the first, and the third 868 meV lower. That fits one threefold level which the crystal field has split, with a split-off energy of 851 meV, though the levels' orbitals weren't examined.", "Without the coupling, the conduction edge isn't a threefold level that lies clear of the other bands, so it gets no split-off energy.", "Spins at the valence edge: the band's two branches lie 14 meV apart. The edge lies 0.022 Å⁻¹ from Γ, where time reversal makes them meet, and 2.4 meV higher than the band there. Near Γ they part by 2αk, with a linear coefficient α of 0.30 eV Å across [0 0 1] and next to nothing along it. The spins turn the opposite way to k as k goes round the point, in Dresselhaus's pattern. Their component along any one axis makes up at most 50% of their squared length, with each direction of k weighted by its splitting squared. Rashba's pattern makes up 0% of the spins' squared length, with the same weights.", "Spins at the conduction edge: the band's two branches lie 4.7 meV apart. The edge lies 0.012 Å⁻¹ from the zone-boundary point k = (0, 0, 1), where time reversal makes them meet, and 1.1 meV lower than the band there. Near that point they part by 2αk, with a linear coefficient α of 0.22 eV Å across [0 0 1] and next to nothing along it. The spins turn the opposite way to k as k goes round the point, in Dresselhaus's pattern. Their component along any one axis makes up at most 50% of their squared length, with each direction of k weighted by its splitting squared. Rashba's pattern makes up 0% of the spins' squared length, with the same weights."]}, "run_times": {"this_property": ["r²SCAN single point, 2 runs (7 atoms): 7 s (200 k-points) and 8 s (75 k-points) on 4 vCPUs (AMD EPYC).", "r²SCAN single point with band energies, 2 runs (7 atoms, 5×5×5 k-mesh): 10 s (bands at 10 k-points) and 19 s (bands at 70 k-points) on 4 vCPUs (Intel Xeon 6975P-C).", "r²SCAN+SOC single point with band energies (7 atoms, 75 k-points, with a search for the band edges over many further k-points): 28 s on 16 vCPUs (AMD EPYC).", "Together these used 10 vCPU-minutes."]}}